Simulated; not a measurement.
{"formula": "BaGe4O9", "space_group": "P321", "property": "Seebeck coefficient against doping and temperature", "of": {"carriers": "electrons"}, "method": {"name": "Boltzmann equation at a constant relaxation time, on r²SCAN's bands with spin–orbit coupling", "program": "The DFT code and BoltzTraP2 26.3.1", "known_error": "In our only tests with gaps over 1 eV in r²SCAN, on three oxides and TiCoSb, whose gaps reach 2.2 eV, it fell short of all 14 measured coefficients, typically by a third. Our checks add no k-points between the lines that a note describes, so a value can occasionally be off by several times what they show, above all where many bands cross near an edge, as in a supercell."}, "notes": ["Each mass is that of one parabolic band with as many electrons and the same conductivity or Seebeck coefficient.", "The values without an axis are for grains of all orientations side by side.", "While one sign of carrier conducts, the coefficient depends on how the relaxation time changes with energy, and not on its length. The second set of values has scattering in proportion to the density of states, which in doped crystals missed measurements by more, nearly always falling short, and sometimes had the wrong sign.", "The highest power factor is sought among the dopings of 10¹⁷ to 10²¹ per cm³ that give the coefficient the carriers' own sign, and leave the Fermi level within 0.5 eV of the gap.", "Doping only moves the Fermi level in the static crystal's bands, which is crude at 10²¹ per cm³. Phonon drag and polarons are left out, and whether the crystal can be so doped or so heated isn't calculated.", "The remaining notes are on the crystal's structure and ground state.", "The gap in r²SCAN is typically 20 to 30% too narrow, by our tests."], "caution": "Some of these results are doubtful; see the notes after them.", "values": {"net_doping_per_cm3": [1e+18, 1e+19, 1e+20, 1e+21], "seebeck_coefficient_microvolt_per_K": {"300 K": [-370, -184, -54, null], "600 K": [-461, -267, -102, null], "900 K": [-515, -319, -140, null]}, "seebeck_coefficient_with_scattering_by_density_of_states_microvolt_per_K": {"300 K": [-325, -143, -32, null], "600 K": [-413, -220, -67, null], "900 K": [-464, -269, -97, null]}, "seebeck_coefficient_by_axis_microvolt_per_K": {"a": {"300 K": [-370, -184, -54, null], "600 K": [-461, -267, -102, null], "900 K": [-515, -318, -140, null]}, "c": {"300 K": [-371, -184, -54, null], "600 K": [-461, -267, -102, null], "900 K": [-515, -319, -141, null]}}, "conductivity_over_relaxation_time_1e18_per_ohm_m_s": {"300 K": [0.072, 0.71, 6.6, null], "600 K": [0.069, 0.69, 6.5, null], "900 K": [0.067, 0.66, 6.3, null]}, "conductivity_over_relaxation_time_by_axis_1e18_per_ohm_m_s": {"a": {"300 K": [0.07, 0.7, 6.5, null], "600 K": [0.068, 0.67, 6.4, null], "900 K": [0.065, 0.65, 6.2, null]}, "c": {"300 K": [0.074, 0.73, 6.9, null], "600 K": [0.072, 0.71, 6.7, null], "900 K": [0.069, 0.69, 6.6, null]}}, "fermi_level_above_the_conduction_band_bottom_eV": {"300 K": [-0.04, 0.03, 0.19, null], "600 K": [-0.15, -0.02, 0.18, null], "900 K": [-0.27, -0.08, 0.16, null]}, "conductivity_mass_in_electron_masses": {"300 K": [0.39, 0.4, 0.43, null], "600 K": [0.41, 0.41, 0.43, null], "900 K": [0.42, 0.43, 0.45, null]}, "seebeck_mass_in_electron_masses": {"300 K": [0.38, 0.39, 0.39, null], "600 K": [0.39, 0.39, 0.4, null], "900 K": [0.39, 0.39, 0.4, null]}, "highest_power_factor_over_relaxation_time_1e10_W_per_m_K2_s": {"300 K": 2.6, "600 K": 7.1, "900 K": 12}, "doping_at_that_power_factor_per_cm3": {"300 K": 2e+19, "600 K": 6e+19, "900 K": 1e+20}, "seebeck_coefficient_at_that_power_factor_microvolt_per_K": {"300 K": -130, "600 K": -135, "900 K": -138}, "gap_of_these_bands_eV": 4.04}, "structure": {"cell": {"a": 11.649, "c": 4.755}, "sites": [["Ba", "3e", 0.332, 0, 0], ["Ge", "1a", 0, 0, 0], ["Ge", "2d", "1/3", "2/3", 0.1011], ["Ge", "3f", 0.821, 0, 0.5], ["Ge", "6g", 0.1498, 0.6625, 0.5916], ["O", "3f", 0.5179, 0, 0.5], ["O", "6g", 0.0636, 0.1518, 0.2352], ["O", "6g", 0.1115, 0.7868, 0.6916], ["O", "6g", 0.182, 0.5885, 0.8752], ["O", "6g", 0.2502, 0.5137, 0.3256]], "relaxed_in": "r²SCAN", "starting_structure": "a calculated one from the Materials Project"}, "ground_state": {"method": "r²SCAN", "program": "dft", "energy_above_hull_meV_per_atom": 0, "magnetic_order": "none"}, "notes_on_the_results": {"notes": ["The bands have a gap of 4.04 eV, against a gap of 4.04 eV without spin–orbit coupling.", "Within 0.3 eV of their bottom, the conduction bands have minima at Γ (one valley).", "The sums count the calculated bands' states within 1.2 eV of the band edges, with BoltzTraP2's limit on the Fermi function's argument (fd._FD_XMAX) set to 60. For the second set, our script finds the mean squared velocity at each energy in bins of 0.005 meV, on up to eight randomly shifted k-meshes.", "BoltzTraP2 interpolated the bands from 539 k-points that symmetry leaves distinct, and misses further points near the edges by about 2 meV. The crystal's lattice planes lie up to 10.1 Å apart, so each k-point near a band edge was put on a line of 16 across the zone, at right angles to those planes. As a check, the sums were repeated with lines of half as many, with other random shifts. That changes the given tables of Seebeck coefficients and conductivities by 1% or less, with a coefficient's size taken as at least 86 μV/K and at most 500.", "A null Seebeck coefficient at one doping is where the Fermi level would lie over 0.5 eV beyond the gap, which wasn't calculated."]}, "run_times": {"this_property": ["r²SCAN+SOC single point with band energies, 3 runs (42 atoms, 20 k-points): from 66 s (bands at 20 k-points) to 2.8 min (bands at 61 k-points) on 16 vCPUs, summing to 5.0 min.", "r²SCAN+SOC single point with band energies, 5 runs (42 atoms, 20 k-points): from 7.7 min (bands at 95 k-points) to 20 min (bands at 96 k-points) on 16 vCPUs (Intel Xeon), summing to 66 min.", "BoltzTraP2, band interpolation and Boltzmann transport, 2 runs (42 atoms, 56 bands): 26 s (241 irreducible k-points) and 32 s (539 irreducible k-points) on 4 vCPUs (Intel Xeon).", "BoltzTraP2, band interpolation and search for valleys (42 atoms, 56 bands, 68 irreducible k-points): 3 s on 4 vCPUs (AMD EPYC).", "Together these used 19 vCPU-hours."]}}